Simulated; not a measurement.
{"material": "amorphous SiO₂/largely crystalline HfO₂ with an oxide layer of 75% Ge and 25% Al", "family": "dipole layers between amorphous silica and largely crystalline hafnia", "design": {"dopant": "Ge", "codopant": "Al", "share": 25}, "added_cations_1e14_per_cm2": {"Al": 1.81, "Ge": 5.44}, "method": "Learned potentials made this structure. NEP89 quenched the two films, and PET-MAD relaxed them, and then, with every mass set to 25 u, melted the middle of the stack at 5000 K, held it at 3200 K for 4.5 ps, cooled it to 1400 K in 9 ps and then to 100 K, and relaxed it. r²SCAN at 500 eV (PAW, Γ point, dipole correction) then relaxed it for up to 12 steps, towards 0.12 eV/Å. Atoms tagged 0 stayed where the potentials put them, and those tagged 2 moved as one body. The undoped stacks' and crystalline oxides' values were calculated beforehand in the DFT code, with the same PAW files. A threshold shift is the vacuum step of a blank, which is the same stack with a layer of HfO₂, less this stack's.", "check_against_measurements": "This method missed its check: for six elements, differences between mean shifts were 0.32 V off, where 0.25 was allowed and predicting no change gives 0.44. That supports a large change's direction, and not its size. The other quantities are unchecked. Measured with Al alone, in other stacks: +40 mV for each 10¹⁴/cm² (Suarez-Segovia et al., IEEE Electron Device Letters), and +0.12 V for 0.56 nm of its oxide (Zheng et al., IEEE Transactions on Electron Devices, 2022). No measured shift was compared for Ge.", "limits": "There is no silicon channel, gate metal or fixed charge, and the layer was put at the interface by hand. The potentials have no explicit long-range electrostatics. PET-MAD's energies favour large dipoles more than r²SCAN's do, so it probably exaggerates differences between layers. The slab's free faces can set its gap. The melt's height is fixed by an assumed volume for each oxide, which the added thickness mostly repeats.", "note": "This is one small glass. Its step scatters from glass to glass by 0.6 to 1.2 V, depending on the layer, so only the mean of many is a prediction. A state's shares are as the DFT code divides it among the atoms, and another division would give other shares.", "zero_of_the_shifts": "The blank only adds HfO₂ to HfO₂, which should shift nothing, yet its vacuum step lies 0.26 ± 0.05 V from that of the stack with no layer, for an unknown cause. So the zero of these shifts is unsure by about that much, and those from the blank were mostly more negative than the measured ones.", "threshold_shift_of_all_cells_V": {"mean": 0.017, "standard_error": 0.077, "cells": 126, "mean_from_the_stack_with_no_layer": 0.277}, "r2SCAN": {"vacuum_step_hafnia_less_silica_eV": -1.125, "slab_gap_eV": 3.495, "highest_filled_state_shares": {"Si": 0.0, "O": 0.94, "Hf": 0.05, "Ge": 0.01, "Al": 0.0}, "lowest_empty_state_shares": {"Si": 0.04, "O": 0.6, "Hf": 0.04, "Ge": 0.3, "Al": 0.02}, "threshold_shift_V": -0.248, "largest_force_left_eV_per_angstrom": 0.117, "dopants": {"Al": {"effective_coordination_number": 3.71, "oxygen_bond_angstrom": 1.77, "share_of_its_oxygens_on_Si": 0.62, "share_of_its_oxygens_on_Hf": 0.38}, "Ge": {"effective_coordination_number": 3.89, "oxygen_bond_angstrom": 1.754, "share_of_its_oxygens_on_Si": 0.3, "share_of_its_oxygens_on_Hf": 0.5}}, "Si_O_Si_bridges": 42, "oxygens_on_one_Si": 12, "O_O_bonds": 0}, "structure_from_the_learned_potentials": {"cell_angstrom": [10.5, 10.5, 29.0], "elements": "Si Si Si O Si O Si O O O O Si Si Si Si O O Si O Si Si O O Si O Si O O Si O O Si O Si O Si Si O Si Si Si O O O O O O O O Si O O O O Si O O O O O O O O O O O O O O O O O O Hf Hf O O O O O O O O O Hf O O O O O O O O Hf O O O Hf O Hf O O Hf O Hf Hf Hf O O O Hf O O Hf Hf O O Hf O O Hf Hf O O O Hf Hf O O Hf Hf O Hf O O O O Hf Hf O O Hf O O Ge O Al O O O O O Ge Ge Ge Ge O O Ge O Al O O O O O O", "tags": "10111100011101110101110110100110100001000111000001010100100100000101011121111211211122212221211122121122112222222211222211212111121121211212122111111111111111111111111", "positions_angstrom": [[0.239, 8.038, 12.119], [4.583, 10.281, 6.18], [2.824, 6.27, 11.511], [0.974, 0.664, 11.222], [3.469, 1.254, 16.92], [8.048, 3.83, 10.173], [7.96, 3.932, 8.565], [3.571, 0.845, 5.422], [2.392, 4.998, 7.684], [4.66, 2.448, 13.312], [5.798, 6.929, 9.707], [5.667, 7.27, 11.262], [2.43, 1.911, 5.939], [2.594, 0.793, 11.141], [4.905, 2.529, 10.615], [2.949, 0.351, 9.651], [4.439, 0.126, 7.783], [8.542, 3.482, 11.675], [9.932, 1.533, 7.438], [8.433, 6.305, 11.838], [9.952, 1.114, 11.141], [1.603, 7.176, 12.085], [4.771, 2.489, 8.96], [9.853, 10.414, 13.769], [2.967, 6.357, 9.894], [3.667, 1.329, 8.584], [10.421, 8.438, 10.541], [2.744, 3.464, 5.51], [8.448, 7.494, 6.736], [1.53, 0.273, 19.082], [2.751, 4.796, 12.176], [3.612, 7.319, 6.467], [8.823, 4.863, 12.423], [7.721, 10.218, 5.998], [0.664, 5.128, 5.818], [2.115, 6.365, 8.515], [6.062, 6.389, 8.205], [6.762, 1.471, 15.556], [2.249, 4.91, 6.059], [8.604, 1.15, 8.292], [9.87, 1.815, 5.834], [5.918, 1.299, 10.902], [5.704, 8.889, 11.557], [8.732, 6.499, 10.241], [9.361, 3.34, 5.497], [0.924, 1.578, 5.369], [7.606, 2.42, 8.107], [9.434, 7.773, 8.014], [8.337, 8.736, 5.696], [9.916, 7.297, 9.461], [4.711, 6.505, 7.345], [5.213, 3.98, 11.293], [7.852, 10.403, 7.611], [8.948, 0.328, 12.311], [9.651, 4.77, 6.24], [9.295, 4.494, 7.813], [0.62, 6.302, 9.119], [6.132, 10.405, 5.653], [3.072, 6.178, 5.41], [9.412, 7.278, 12.648], [4.128, 8.732, 5.88], [7.008, 7.414, 7.43], [8.808, 6.131, 5.906], [6.715, 4.896, 8.195], [2.352, 7.602, 7.476], [10.108, 2.392, 16.091], [8.712, 0.802, 5.255], [0.3, 9.22, 13.211], [2.51, 1.845, 7.566], [9.072, 0.814, 9.815], [4.275, 6.857, 11.966], [7.58, 2.573, 12.57], [8.663, 1.689, 23.672], [5.983, 8.651, 18.116], [8.376, 10.472, 19.561], [7.243, 6.994, 17.865], [3.846, 2.718, 17.502], [8.633, 3.44, 21.717], [9.76, 10.416, 17.981], [1.492, 3.125, 18.988], [0.979, 8.675, 23.745], [4.702, 8.697, 19.96], [0.385, 5.01, 16.601], [1.944, 5.46, 20.159], [4.788, 5.178, 22.202], [8.667, 8.682, 23.681], [8.63, 10.429, 21.725], [4.079, 8.688, 14.168], [5.908, 3.431, 21.905], [3.418, 1.682, 23.684], [8.636, 6.94, 21.716], [9.765, 1.637, 20.035], [0.663, 6.934, 21.916], [0.336, 1.654, 18.183], [4.126, 1.679, 20.048], [9.63, 5.22, 20.093], [3.419, 8.673, 23.672], [7.377, 6.931, 23.298], [2.195, 8.379, 19.495], [10.043, 5.186, 22.203], [5.968, 0.188, 13.393], [1.82, 1.249, 16.675], [7.372, 3.435, 23.298], [3.384, 6.911, 21.724], [8.669, 7.064, 19.574], [3.344, 10.276, 19.678], [10.043, 8.681, 22.215], [3.378, 10.434, 21.727], [3.379, 3.422, 21.718], [3.417, 5.169, 23.678], [10.044, 1.683, 22.21], [0.977, 1.684, 23.74], [0.974, 5.183, 23.736], [7.375, 10.433, 23.306], [0.705, 5.066, 18.662], [4.61, 5.129, 20.058], [0.656, 3.433, 21.919], [2.128, 10.429, 23.315], [6.228, 8.679, 23.729], [0.657, 10.43, 21.932], [3.424, 3.542, 19.455], [3.356, 8.154, 15.94], [6.222, 5.182, 23.727], [1.667, 8.852, 16.637], [8.664, 5.19, 23.668], [3.402, 6.708, 19.488], [3.435, 4.712, 15.949], [10.259, 7.012, 18.315], [4.062, 10.476, 17.772], [2.127, 6.925, 23.308], [0.666, 8.896, 18.324], [9.801, 8.753, 20.08], [4.787, 1.683, 22.208], [7.274, 10.307, 17.736], [6.225, 1.688, 23.731], [7.186, 4.699, 18.957], [5.253, 5.0, 16.855], [4.795, 8.677, 22.205], [8.212, 3.231, 19.767], [5.903, 10.432, 21.921], [7.327, 8.686, 19.693], [2.127, 3.429, 23.306], [5.909, 6.927, 21.907], [4.688, 4.887, 14.305], [4.646, 9.508, 12.814], [2.728, 6.456, 15.439], [7.054, 0.991, 12.157], [7.192, 1.597, 19.702], [2.288, 3.365, 15.022], [7.949, 4.649, 16.129], [9.945, 2.678, 11.477], [4.311, 7.572, 17.66], [4.277, 4.145, 12.836], [6.816, 5.308, 17.358], [5.343, 1.502, 14.544], [7.301, 10.299, 15.959], [3.984, 0.897, 15.413], [3.336, 2.242, 11.177], [9.512, 3.998, 16.485], [3.216, 10.302, 12.237], [1.148, 2.103, 15.202], [6.117, 9.01, 16.018], [8.732, 10.068, 14.903], [6.876, 6.599, 12.092], [0.385, 1.088, 14.028], [2.794, 5.256, 17.963], [9.519, 3.428, 18.217]]}, "structure_after_r2SCAN": {"cell_angstrom": [10.5, 10.5, 29.0], "elements": "Si Si Si O Si O Si O O O O Si Si Si Si O O Si O Si Si O O Si O Si O O Si O O Si O Si O Si Si O Si Si Si O O O O O O O O Si O O O O Si O O O O O O O O O O O O O O O O O O Hf Hf O O O O O O O O O Hf O O O O O O O O Hf O O O Hf O Hf O O Hf O Hf Hf Hf O O O Hf O O Hf Hf O O Hf O O Hf Hf O O O Hf Hf O O Hf Hf O Hf O O O O Hf Hf O O Hf O O Ge O Al O O O O O Ge Ge Ge Ge O O Ge O Al O O O O O O", "tags": "10111100011101110101110110100110100001000111000001010100100100000101011121111211211122212221211122121122112222222211222211212111121121211212122111111111111111111111111", "positions_angstrom": [[0.305, 8.157, 12.102], [4.583, 10.281, 6.18], [2.876, 6.354, 11.509], [1.044, 0.809, 11.23], [3.813, 1.616, 16.946], [8.072, 3.898, 10.166], [7.96, 3.932, 8.565], [3.571, 0.845, 5.422], [2.392, 4.998, 7.684], [4.784, 2.543, 13.272], [5.821, 6.952, 9.7], [5.701, 7.394, 11.229], [2.43, 1.911, 5.939], [2.663, 0.884, 11.173], [4.964, 2.604, 10.601], [2.991, 0.382, 9.693], [4.439, 0.126, 7.783], [8.608, 3.626, 11.663], [9.932, 1.533, 7.438], [8.465, 6.462, 11.861], [10.028, 1.265, 11.121], [1.638, 7.247, 12.074], [4.771, 2.489, 8.96], [10.064, 10.602, 13.784], [2.98, 6.371, 9.885], [3.667, 1.329, 8.584], [10.49, 8.516, 10.509], [2.744, 3.464, 5.51], [8.448, 7.494, 6.736], [1.942, 0.705, 19.152], [2.849, 4.897, 12.213], [3.612, 7.319, 6.467], [8.864, 5.01, 12.41], [7.721, 10.218, 5.998], [0.664, 5.128, 5.818], [2.115, 6.365, 8.515], [6.062, 6.389, 8.205], [7.026, 1.682, 15.472], [2.249, 4.91, 6.059], [8.604, 1.15, 8.292], [9.87, 1.815, 5.834], [6.03, 1.414, 10.882], [5.74, 9.027, 11.435], [8.758, 6.608, 10.263], [9.361, 3.34, 5.497], [0.924, 1.578, 5.369], [7.606, 2.42, 8.107], [9.434, 7.773, 8.014], [8.337, 8.736, 5.696], [9.952, 7.354, 9.464], [4.711, 6.505, 7.345], [5.264, 4.072, 11.244], [7.852, 10.403, 7.611], [9.1, 0.51, 12.348], [9.651, 4.77, 6.24], [9.295, 4.494, 7.813], [0.624, 6.321, 9.123], [6.132, 10.405, 5.653], [3.072, 6.178, 5.41], [9.454, 7.449, 12.649], [4.128, 8.732, 5.88], [7.008, 7.414, 7.43], [8.808, 6.131, 5.906], [6.715, 4.896, 8.195], [2.352, 7.602, 7.476], [10.464, 2.781, 16.104], [8.712, 0.802, 5.255], [0.424, 9.373, 13.157], [2.51, 1.845, 7.566], [9.097, 0.894, 9.835], [4.305, 7.004, 11.929], [7.674, 2.708, 12.575], [9.071, 2.134, 23.741], [6.382, 8.98, 18.272], [8.805, 10.87, 19.612], [7.63, 7.278, 18.057], [4.194, 3.114, 17.458], [9.04, 3.884, 21.787], [10.188, 10.817, 18.031], [1.898, 3.517, 19.063], [1.386, 9.12, 23.815], [5.133, 9.15, 20.048], [0.84, 5.374, 16.653], [2.314, 5.866, 20.234], [5.195, 5.622, 22.271], [9.074, 9.126, 23.751], [9.038, 10.873, 21.795], [4.403, 8.847, 14.152], [6.315, 3.875, 21.975], [3.825, 2.126, 23.753], [9.044, 7.384, 21.785], [10.172, 2.064, 20.088], [1.07, 7.378, 21.986], [0.735, 2.068, 18.237], [4.535, 2.132, 20.114], [9.966, 5.633, 20.121], [3.826, 9.117, 23.741], [7.784, 7.375, 23.367], [2.621, 8.824, 19.595], [10.451, 5.63, 22.272], [6.153, 0.325, 13.348], [2.164, 1.594, 16.72], [7.779, 3.88, 23.367], [3.792, 7.356, 21.793], [9.143, 7.517, 19.657], [3.752, 10.722, 19.752], [10.451, 9.125, 22.284], [3.785, 10.879, 21.796], [3.786, 3.866, 21.787], [3.824, 5.613, 23.747], [10.451, 2.128, 22.279], [1.384, 2.128, 23.809], [1.381, 5.628, 23.805], [7.782, 10.877, 23.375], [1.111, 5.457, 18.707], [5.007, 5.573, 20.14], [1.063, 3.878, 21.989], [2.536, 10.873, 23.384], [6.635, 9.123, 23.799], [1.064, 10.875, 22.001], [3.821, 3.974, 19.523], [3.862, 8.45, 16.022], [6.63, 5.626, 23.796], [2.195, 9.198, 16.732], [9.071, 5.634, 23.738], [3.778, 7.119, 19.577], [3.795, 4.969, 15.974], [10.726, 7.436, 18.392], [4.457, 10.93, 17.872], [2.534, 7.369, 23.378], [1.131, 9.322, 18.374], [10.25, 9.198, 20.147], [5.194, 2.127, 22.277], [7.681, 10.595, 17.752], [6.632, 2.132, 23.8], [7.386, 4.777, 18.861], [5.645, 5.488, 16.71], [5.202, 9.121, 22.274], [8.613, 3.616, 19.818], [6.31, 10.876, 21.99], [7.768, 9.091, 19.792], [2.535, 3.874, 23.376], [6.316, 7.372, 21.976], [4.941, 5.007, 14.243], [4.8, 9.684, 12.762], [3.171, 6.767, 15.562], [7.202, 1.129, 12.112], [7.618, 1.959, 19.762], [2.605, 3.617, 15.013], [8.4, 5.118, 16.169], [10.018, 2.836, 11.425], [4.721, 7.91, 17.816], [4.386, 4.238, 12.833], [7.177, 5.646, 17.374], [5.584, 1.674, 14.49], [7.555, 10.548, 15.99], [4.283, 1.117, 15.464], [3.406, 2.322, 11.185], [9.934, 4.4, 16.514], [3.301, 10.421, 12.289], [1.454, 2.35, 15.202], [6.332, 9.287, 16.145], [8.961, 10.236, 14.93], [6.913, 6.78, 12.101], [0.623, 1.246, 14.105], [3.204, 5.603, 18.053], [9.926, 3.845, 18.255]]}, "run_times": ["melt and quench of 2 cells with the learned potential PET-MAD, 64 runs (167 atoms): 1,915 to 5,042 s each on 4 vCPUs (AMD EPYC, Intel Xeon).", "r²SCAN relaxation, 128 runs (167 atoms): 102 to 1,306 s each on 16 vCPUs (AMD EPYC, Intel Xeon).", "HSE06 single point, 4 runs (167 atoms): 376 to 426 s each on 16 vCPUs (AMD EPYC)."]}